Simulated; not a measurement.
{"formula": "CaMgAgGa2", "space_group": "I-4m2", "property": "plasma frequency and Fermi velocity", "method": {"name": "r²SCAN", "program": "The DFT code and BoltzTraP2 26.3.1", "known_error": "In our tests on 28 metals, its plasma frequencies missed the measured ones by 13% in the median and were mostly too high, most of all in the magnets Fe and FeSn, at 1.7 and 2.6 times the measured."}, "notes": ["BoltzTraP2 interpolated the bands from 525 irreducible k-points. The sums over the Fermi surface are at 300 K, without spin–orbit coupling. The plasma frequency is Drude's, unscreened. All electrons are taken to have one mean free path λ, which isn't calculated. Correlations that make electrons heavier are left out."], "values": {"plasma_frequency_eV": 5.98, "rms_fermi_velocity_1e5_m_per_s": 7.65, "resistivity_times_mean_free_path_1e-16_ohm_m2": 10.9, "lowest_plasma_frequency_eV": 5.42, "highest_plasma_frequency_eV": 6.24, "resistivity_times_mean_free_path_along_best_axis_1e-16_ohm_m2": 9.99, "resistivity_times_mean_free_path_along_worst_axis_1e-16_ohm_m2": 13.6}, "structure": {"cell": {"a": 4.195, "c": 11.923}, "sites": [["Ca", "2a", 0, 0, 0], ["Mg", "2c", 0, 0.5, 0.25], ["Ag", "2d", 0, 0.5, 0.75], ["Ga", "4e", 0, 0, 0.396]], "relaxed_in": "r²SCAN", "starting_structure": "a calculated one from the Alexandria database"}, "ground_state": {"method": "r²SCAN", "program": "dft", "energy_above_hull_meV_per_atom": 100, "magnetic_order": "none"}, "notes_on_the_results": {"notes": ["The plasma frequency is 6.24 eV in the ab plane and 5.42 along c, with a root mean square of 5.98. On their own k-mesh, these sums have 0.49 states per eV and atom at the Fermi level.", "The resistivity times λ is 9.99 × 10⁻¹⁶ Ω m² in the ab plane and 13.6 along c, with a harmonic mean of 10.9."]}, "run_times": {"this_property": ["r²SCAN single point with band energies, 4 runs (5 atoms, 400 k-points): from 17 s (bands at 180 k-points) to 51 s (bands at 320 k-points) on 4 vCPUs (Intel Xeon), summing to 2.1 min.", "r²SCAN single point with band energies (5 atoms, 400 k-points, bands at 525 k-points): 6 s on 16 vCPUs (AMD EPYC).", "BoltzTraP2, band interpolation and Boltzmann transport, 3 runs (5 atoms, 5 bands): from 9 s (87 irreducible k-points) to 9 s (525 irreducible k-points) on 4 vCPUs (AMD EPYC), summing to 27 s.", "Together these used 12 vCPU-minutes."]}}